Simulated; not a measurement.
{"formula": "CuGa2", "space_group": "I4/mcm", "property": "relaxed structure and formation energy", "method": {"name": "r²SCAN", "program": "dft", "known_error": "On alloys and other crystals with few anions or none in our tests, it missed measured formation enthalpies by 0.05 eV per atom and volumes by 1.5% on average. Its competing phases and elements may have used any of our builds. Put on one zero, their energies agreed within 0.13 meV per atom in nine of ten, but about one magnetic run in fifty ended in another state."}, "notes": ["A learned potential took the relaxation's first steps, and DFT finished it. No distortion of lower symmetry was looked for, except any that an order of spins or orbitals brings, so the crystal may be unstable against one.", "The hull is built from a list of measured and predicted phases of these elements, in the same method. Most of those were relaxed by a learned potential and then loosely by DFT, which in a few left the potential's cell as it was.", "In our tests the cohesive energies of 22 transition metals missed by 0.4 eV per atom on average, and a compound carries its elements' errors in proportion.", "The states at the Fermi level are averaged over about 0.1 eV.", "The formation energy is relative to fcc Cu and α-Ga."], "caution": "Some of these results are doubtful; see the notes after them.", "values": {"formation_energy_eV_per_atom": -0.032, "energy_above_hull_meV_per_atom": 67, "cohesive_energy_eV_per_atom": 3.22, "band_gap_eV": 0.0, "states_at_fermi_level_per_eV_per_atom": 0.34, "unenhanced_sommerfeld_coefficient_mJ_per_K2_per_mol_of_atoms": 0.79, "density_g_per_cm3": 7.53, "volume_Å3_per_atom": 14.92, "magnetic_order": "none", "dimensions_of_bonding": 3, "is_polar": false, "nearest_neighbours_Å": {"Cu–Cu": 2.45, "Cu–Ga": 2.59}, "neighbours": {"Cu": "2 Cu at 2.45 Å and 8 Ga at 2.59 Å", "Ga": "4 Cu at 2.59 Å and 7 Ga (1 at 2.66, 2 at 2.93 and 4 at 3.09 Å)"}, "lowest_mixture_of_other_formulas": [{"formula": "CuGa", "space_group": "C2/m", "share_of_atoms": 0.667, "formation_energy_eV_per_atom": -0.116, "structure_is_from": "our own calculations"}, {"formula": "Ga", "share_of_atoms": 0.333}], "energy_above_that_mixture_meV_per_atom": 46}, "measured": ["Measured on Ga2Cu (P4/mmm): volume 15.59 Å³/atom (diffraction)."], "structure": {"cell": {"a": 6.041, "c": 4.906}, "sites": [["Cu", "4a", 0, 0, 0.25], ["Ga", "8h", 0.1558, 0.6558, 0]], "relaxed_in": "r²SCAN", "before_relaxation": {"source": "a guess, made by putting other elements into another crystal's structure, and relaxing or resizing it with learned potentials", "space_group": "I4/mcm", "cell": {"a": 6.043, "c": 4.899}, "sites": [["Cu", "4a", 0, 0, 0.25], ["Ga", "8h", 0.1553, 0.6553, 0]]}}, "notes_on_the_results": {"notes": ["The crystal lies 67 meV per atom above another structure of this formula, one built by analogy with a form of CuAl₂, in space group Fm-3m. That structure has a formation energy of −0.099 eV per atom and 15.9 Å³ per atom, and is listed with 3 atoms in its primitive cell. On its own mesh of k-points, that structure's gap is zero in r²SCAN.", "Another structure of this formula, a measured one (COD 1524302) in space group P4/mmm, lies 46 meV per atom below the crystal.", "The relaxed crystal is itself among the listed phases, one built by analogy with a form of CuAl₂.", "No lower state came from starting with parallel spins."]}, "run_times": {"relaxation_and_ground_state": ["The learned potential PET-MAD, first guess at the structure, which DFT may not use (6 atoms): 14 s on 4 vCPUs (AMD EPYC).", "r²SCAN single point, 5 runs (6 atoms): from 4 s (320 k-points, spin-polarised, light settings) to 12 s (10×10×10 k-mesh) on 4 vCPUs, summing to 38 s.", "r²SCAN relaxation (6 atoms, 8×8×8 k-mesh, 8 steps): 18 s on 4 vCPUs (Intel Xeon).", "r²SCAN relaxation (6 atoms, 10×10×10 k-mesh, 6 steps): 9 s on 16 vCPUs (Intel Xeon).", "r²SCAN single point with band energies (6 atoms, 8×8×8 k-mesh, bands at 248 k-points): 7 s on 4 vCPUs (AMD EPYC).", "Together these used 7.5 vCPU-minutes."]}}